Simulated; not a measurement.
{"fragment": "cyclo[CH2CH2CH2CHCH]", "formula": "C5H8", "face": "Rh(111)", "about": "Part of a network of reactions for the thermal atomic layer deposition of Rh on itself. The slab was cut from the crystal at rev-vdW-DF2's lattice (a = 3.811 Å), and is 6.6 Å thick, with its lowest 50% of atoms held. In rev-vdW-DF2's tests of this slab with Cl, CO and an adatom, a finer k-mesh than the energies' moved an energy of adsorption by up to 0.01 eV (0.6%), a wider cell (where the site was the same) by 0.04 eV (2.1%), and more held layers by 0.06 eV (3.0%), where the percentages are of those energies' mean size. The clean slab has no moment in rev-vdW-DF2, but r²SCAN+rVV10 has a magnetic state that is 3 meV an atom lower, which isn't used.", "method": "Plane-wave PAW DFT. rev-vdW-DF2 made the structures and vibrations, from starts that learned potentials proposed, and r²SCAN+rVV10, optB88-vdW and RPBE are single points on those structures. optB88-vdW is close kin to rev-vdW-DF2, so their agreement shows little, and RPBE has no dispersion, so it binds large fragments too weakly. A star marks what is adsorbed. Each fragment is alone in its cell on a clean face, where a film that grows is crowded and rough. Energies are electronic, with no zero-point energy unless they say so. The slab is Rh64, with its lowest 32 atoms held, in a cell of 1.01 nm² by 25 Å, with a dipole correction. Its k-mesh is 2×2 shifted for structures and 3×3 shifted for energies, which are extrapolated from a Gaussian smearing of 0.2 eV. Each energy had a search for lower electronic states. rev-vdW-DF2's also tested for a magnet, and the other methods have spin only where it found one. Free molecules and solids were relaxed in rev-vdW-DF2 too, in cells and meshes of their own, and each method has one cutoff for them and the slab. Atoms count as bonded within 1.22 times the sum of their covalent radii plus 0.1 Å, and hollows of different stacking aren't told apart. Wavenumbers are with the slab held still, so by the reduced mass the stretch of a bond to one of its atoms is too low, by up to about half where that atom is much the lighter.", "search": "The learned potential PET-MAD relaxed 112 starts, which were made by docking it at random sites. It then tried 96 changes to the lowest. Another learned potential relaxed 144 more starts. DFT relaxed 4 of the proposed structures.", "known_errors": ["Against 9 binding energies of H, O and small molecules on Ru, Rh and Ir, derived from measurements, the mean absolute error was 0.33 eV (29% of the mean size) in rev-vdW-DF2, 0.49 (43%) in r²SCAN+rVV10, 0.33 (29%) in optB88-vdW and 0.29 (25%) in RPBE. In rev-vdW-DF2, all of them were too strong. RPBE's error is mostly that of NH₃ and two alkanes, which it binds too weakly or not at all. In rev-vdW-DF2, 7 differences between them of over 0.2 eV (0.61 on average) were 25% off, and 100% had the right sign. So rev-vdW-DF2 missed our pass mark (0.2 eV and 25%, with differences under 50% off and 85% right in sign). Trends between faces are barely tested. No measured case had a halogen, a precursor or a large ligand, or was on Mo or a compound.", "A random 75 early fragments were searched again, about three times as hard and from another seed. In rev-vdW-DF2 that found a state over 0.1 eV lower (3% of a mean formation energy) in 6 of them, by at most 0.8 eV. The larger ones among them had had about 50 to 65 starts on PET-MAD, where later ones have 112."], "adsorption_energy_eV": {"reaction": "cyclo[CH2CH2CH2CHCH](g) → cyclo[CH2CH2CH2CHCH]*", "rev-vdW-DF2": -1.46, "r²SCAN+rVV10": -1.77, "optB88-vdW": -1.46, "RPBE": -0.16, "range": "1.61 eV, 133% of their mean size (0.31 eV without RPBE)", "signs": "agree"}, "formation_energy_eV": {"reaction": "5 CH4(g) → cyclo[CH2CH2CH2CHCH]* + 6 H2(g)", "rev-vdW-DF2": 3.35, "r²SCAN+rVV10": 3.65, "optB88-vdW": 3.35, "RPBE": 5.21, "range": "1.86 eV, 48% of their mean size (0.30 eV without RPBE)", "signs": "agree"}, "desorption": {"about": "Whole, by detailed balance with an ideal gas, assuming that every collision sticks with no barrier, on 15 sites a nm². It may react sooner. The adsorbate's atoms vibrate harmonically on a rigid slab, with imaginary modes and those under 50 cm⁻¹ raised to that, which understates the entropy of what is loosely bound.", "°C": [200, 300, 400], "rev-vdW-DF2_zero_point_change_on_adsorbing_eV": -0.02, "free_energy_of_adsorption_at_10_Pa_eV": {"rev-vdW-DF2": [-0.17, 0.1, 0.37], "r²SCAN+rVV10": [-0.48, -0.21, 0.05], "optB88-vdW": [-0.16, 0.1, 0.37]}, "log10_rate_constant_per_s": {"rev-vdW-DF2": [2.2, 4.8, 6.7], "r²SCAN+rVV10": [-1.2, 2.1, 4.3], "optB88-vdW": [2.2, 4.9, 6.7], "range": [3.4, 2.8, 2.4]}, "unbound_at_this_structure_or_too_weakly_bound_for_a_rate_in": ["RPBE"]}, "in_rev-vdW-DF2": {"bonded": "C to 1 Rh (×2)", "bonds_to_the_slab_Å": {"C1–Rh(s)": [2.18], "C3–Rh(s)": [2.17]}, "own_bonds_Å": {"C1–C3": 1.42, "C3–C5": 1.52, "C5–C8": 1.54, "C1–C11": 1.52, "C8–C11": 1.54}, "bader_charge_e": -0.0, "bader_charges_e": {"C1": -0.1, "C3": -0.09, "C5": 0.04, "C8": 0.03, "C11": 0.03}, "work_function_eV": {"clean": 5.43, "with_it": 4.5}, "d_band_centre_of_the_bonded_atoms_when_clean_eV": -1.77, "largest_move_of_a_slab_atom_Å": 0.26, "wavenumbers_cm-1": "53 75 81 165 202 252 327 445 586 700 786 812 822 876 891 921 951 986 1017 1062 1078 1148 1169 1221 1248 1250 1293 1362 1395 1399 1414 2681 2855 2862 2905 2906 2995 3000 3010", "poses_and_their_eV_above_it_on_the_structures_mesh": [["C to 1 Rh (×2)", 0.0], ["C to 1 Rh (×2)", 0.11]], "structure_Å": "C1 0.00 0.00 2.30; H2 0.96 0.52 2.39; C3 -1.23 0.71 2.31; H4 -1.27 1.80 2.40; C5 -2.30 -0.12 3.01; H6 -2.43 0.28 4.03; H7 -3.29 -0.09 2.53; C8 -1.70 -1.54 3.05; H9 -2.04 -2.12 2.16; H10 -2.03 -2.13 3.92; C11 -0.18 -1.34 2.99; H12 0.35 -2.18 2.50; H13 0.25 -1.26 4.01; Rh(s) -0.73 0.18 0.26"}, "run_times": ["a search for a fragment's poses with the learned potential PET-MAD (77 atoms): 428 s on 16 vCPUs (AMD EPYC).", "relaxations with a learned potential, and not DFT (77 atoms): 21 s on one shared H100.", "rev-vdW-DF2 relaxation of a slab, 5 runs (64 to 77 atoms): 27 to 157 s each on 16 vCPUs (AMD EPYC).", "rev-vdW-DF2 single point on a slab, with a search for lower electronic states, 3 runs (64 to 77 atoms): 18 to 419 s each on 16 vCPUs (AMD EPYC).", "r²SCAN+rVV10 single point on a slab, with a search for lower electronic states, 2 runs (64 to 77 atoms): 101 to 198 s each on 16 vCPUs (AMD EPYC).", "optB88-vdW single point on a slab, with a search for lower electronic states, 2 runs (64 to 77 atoms): 40 to 75 s each on 16 vCPUs (AMD EPYC).", "RPBE single point on a slab, with a search for lower electronic states, 2 runs (64 to 77 atoms): 29 to 54 s each on 16 vCPUs (AMD EPYC).", "rev-vdW-DF2 force constants of an adsorbate by finite differences in the DFT code, 3 runs (77 atoms): 433 to 571 s each on 16 vCPUs (AMD EPYC)."]}